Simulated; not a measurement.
{"formula": "Li3AlGeO5", "space_group": "Pna2_1", "property": "orbital make-up of the electronic states", "method": {"name": "r²SCAN, with Löwdin's projections of the states", "program": "our DFT code", "known_error": "In our tests on 61 crystals, our DFT code and VASP agreed within 0.05 eV on a centre and 1 point on a share nine times in ten, but another choice of orbitals often changes a share by 10 to 60% of itself, and typically moves a centre by 0.1 eV, or by 0.3 for an early metal's d and 0.7 for a metal's p."}, "notes": ["Our DFT code projects the states on free atoms' orbitals, made orthogonal by Löwdin's method, and our own script averages over energy, so counts and shares are approximate.", "A shell's centre is the mean energy of the middle 80% of its filled states, over all its element's atoms, and its marks are the means around their 10% and 90% points. Its count includes its share of the bonds, so a formally empty shell has one too.", "What a shell has below the lowest energy that is counted, as in the 2s bands of N, O and F, is left out, so its count can be short.", "Energies are from the valence-band top, and states are counted down to −12 eV, or −17 for Ge 4s. A shell may have gaps between its marks, so its centre is a mean and needn't be a level. Weight in a distant band can pull a mark far out, and the centre too.", "The shares of the highest filled and the lowest empty state are means over any states that are degenerate with them. Those within 0.3 eV can differ, since a flatter band nearby can outweigh that state.", "The remaining notes are on the crystal's structure and ground state.", "The gap in r²SCAN is typically 20 to 30% too narrow, by our tests."], "caution": "Some of these results are doubtful; see the notes after them.", "structure": {"cell": {"a": 5.381, "b": 15.744, "c": 4.874}, "sites": [["Li", "4a", 0.1607, 0.0036, 0], ["Li", "4a", 0.1652, 0.1987, 0.0027], ["Li", "4a", 0.1798, 0.5991, 0.0026], ["Al", "4a", 0.1738, 0.7983, 0.0033], ["Ge", "4a", 0.1604, 0.4029, 0.9987], ["O", "4a", 0.1396, 0.2113, 0.4079], ["O", "4a", 0.1471, 0.6032, 0.4003], ["O", "4a", 0.1831, 0.9928, 0.3965], ["O", "4a", 0.1851, 0.8094, 0.3674], ["O", "4a", 0.1877, 0.3909, 0.3634]], "relaxed_in": "r²SCAN", "starting_structure": "a calculated one from the Materials Project"}, "values": {"filled_shells": {"Al 3p": {"electrons_per_atom": 0.7, "centre_eV": -3.41, "lower_mark_eV": -5.1, "upper_mark_eV": -1.9}, "Ge 4s": {"electrons_per_atom": 0.6, "centre_eV": -6.57, "lower_mark_eV": -12.4, "upper_mark_eV": -4.9}, "Ge 4p": {"electrons_per_atom": 1.0, "centre_eV": -3.42, "lower_mark_eV": -4.8, "upper_mark_eV": -1.7}, "O 2p": {"electrons_per_atom": 5.2, "centre_eV": -1.94, "lower_mark_eV": -4.6, "upper_mark_eV": -0.3}}, "shares_within_0.3_eV_of_the_valence_band_top_percent": {"O 2p": 97, "Ge 4p": 1, "the rest": 2}, "shares_within_0.3_eV_of_the_conduction_band_bottom_percent": {"O 2p": 12, "Ge 4s": 10, "the rest": 77}, "shares_of_the_highest_filled_state_percent": {"O 2p": 98, "the rest": 2}, "shares_of_the_lowest_empty_state_percent": {"Ge 4s": 10, "O 2p": 9, "the rest": 81}}, "ground_state": {"method": "r²SCAN", "program": "our DFT code", "energy_above_hull_meV_per_atom": 0, "magnetic_order": "none"}, "notes_on_the_results": {"notes": ["The rest of the states lies in shells that aren't named, such as most elements' outer s, or in no orbital, as between the atoms. At the conduction-band bottom it is so large that the named shells are a poor description. Most metals' empty p shells aren't projected on, so their neighbours' counts and shares take in part of that weight."]}, "run_times": {"this_property": ["Our DFT code, r²SCAN single point with density of states (40 atoms, 75 k-points, 528-point k-mesh for the density of states): 1.7 min on 16 vCPUs (AMD EPYC)."]}}